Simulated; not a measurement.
{"formula": "Hg2GeSe", "space_group": "Pmn2_1", "property": "relaxed structure and formation energy", "method": {"name": "r²SCAN+rVV10", "program": "dft"}, "notes": ["The values with spin–orbit coupling rest on a further run, with no atom moved. All the others leave it out.", "The hull is built from a list of measured and predicted phases of these elements, in the same method. Most of those were relaxed by a learned potential and then loosely by DFT, which in a few left the potential's cell as it was.", "The states at the Fermi level are averaged over about 0.1 eV.", "A label such as Hg1 counts that element's sites, in the structure's order.", "Our list of phases has no other structure of this formula, so none was compared."], "caution": "Some of these results are doubtful; see the notes after them.", "structure": {"cell": {"a": 3.783, "b": 11.922, "c": 4.417}, "sites": [["Hg", "2a", 0, 0.108, -0.0014], ["Hg", "2a", 0, 0.8507, 0], ["Ge", "2a", 0, 0.6113, 0.9465], ["Se", "2a", 0, 0.3923, 1.0578]], "relaxed_in": "r²SCAN+rVV10", "before_relaxation": {"source": "a calculated one from the Alexandria database", "space_group": "Pmn2_1", "cell": {"a": 3.916, "b": 13.743, "c": 4.206}, "sites": [["Hg", "2a", 0, 0.0726, 0], ["Hg", "2a", 0, 0.8084, 0.0037], ["Ge", "2a", 0, 0.5922, 0.9111], ["Se", "2a", 0, 0.4032, 0.9914]]}}, "values": {"formation_energy_eV_per_atom": -0.085, "energy_above_hull_meV_per_atom": 42, "cohesive_energy_eV_per_atom": 2.15, "band_gap_eV": 0.0, "states_at_fermi_level_per_eV_per_atom": 0.15, "unenhanced_sommerfeld_coefficient_mJ_per_K2_per_mol_of_atoms": 0.34, "density_g_per_cm3": 9.22, "volume_Å3_per_atom": 24.9, "magnetic_order": "none", "formation_energy_with_spin_orbit_eV_per_atom": -0.084, "band_gap_with_spin_orbit_eV": 0.0, "states_at_fermi_level_with_spin_orbit_per_eV_per_atom": 0.16, "dimensions_of_bonding": 3, "is_polar": true, "nearest_neighbours_Å": {"Ge–Se": 2.55, "Hg–Ge": 2.86, "Hg–Hg": 2.94}, "neighbours": {"Hg1": "5 Hg (2 at 2.94, 2 at 2.95 and 1 at 3.07 Å) and 1 Se at 3.40 Å", "Hg2": "1 Ge at 2.86 Å and 5 Hg (2 at 2.94, 2 at 2.95 and 1 at 3.07 Å)", "Ge": "5 Se (2 at 2.55, 1 at 2.66 and 2 at 3.30 Å) and 1 Hg at 2.86 Å", "Se": "5 Ge (2 at 2.55, 1 at 2.66 and 2 at 3.30 Å) and 1 Hg at 3.40 Å [SeGe₃ trigonal pyramid]"}, "shortest_distances_of_other_pairs_Å": {"Ge–Ge": 3.78}, "lowest_mixture_of_other_formulas": [{"formula": "HgSe", "space_group": "P3_221", "share_of_atoms": 0.5, "formation_energy_eV_per_atom": -0.254, "structure_is_from": "the Materials Project"}, {"formula": "Ge", "share_of_atoms": 0.25}, {"formula": "Hg", "share_of_atoms": 0.25}], "energy_above_that_mixture_meV_per_atom": 42}, "notes_on_the_results": {"notes": ["DFT reaches this structure both by itself and after a learned potential has taken the relaxation's first steps. No distortion of lower symmetry was looked for, except any that an order of spins or orbitals brings, so the crystal may be unstable against one.", "The crystal's relaxation moved far from the starting structure.", "Through its 5 Se, Ge shares edges with 8 Ge, and corners with 4 Ge (Ge–Se–Ge 167°). That count leaves out Hg.", "The formation energy is relative to solid Hg, diamond Ge and trigonal Se.", "The HgSe in the mixture lies 24 meV per atom below its usual form, which is in space group F-43m (COD 9000047).", "No lower state came from starting with parallel spins."], "on_the_method": {"known_error": "On compounds with a large volume per atom in our tests, it missed measured formation enthalpies by 0.06 eV per atom and volumes by 1.7% on average. Its competing phases and elements may have used any of our builds. Put on one zero, their energies agreed within 0.13 meV per atom in nine of ten, but about one magnetic run in fifty ended in another state."}}, "run_times": {"relaxation_and_ground_state": ["The learned potential PET-MAD, first guess at the structure, which DFT may not use (8 atoms): 11 s on 4 vCPUs (AMD EPYC).", "r²SCAN+rVV10 single point, 5 runs (8 atoms): from 8 s (168 k-points, light settings) to 18 s (168 k-points, spin-polarised, light settings) on 4 vCPUs (AMD EPYC), summing to 62 s.", "r²SCAN+rVV10 relaxation, 4 runs (8 atoms): from 23 s (210 k-points, 9 steps) to 56 s (432 k-points, 9 steps) on 16 vCPUs (Intel Xeon), summing to 2.4 min.", "r²SCAN+rVV10 relaxation, 2 runs (8 atoms, 80 k-points): 9 s (2 steps) and 46 s (16 steps) on 4 vCPUs (AMD EPYC).", "r²SCAN+rVV10 single point with band energies (8 atoms, 224 k-points, bands at 214 k-points): 33 s on 16 vCPUs (AMD EPYC).", "r²SCAN+rVV10 single point with density of states (8 atoms, 96 k-points, 768-point k-mesh for the density of states): 13 s on 16 vCPUs (Intel Xeon).", "r²SCAN+rVV10+SOC single point with density of states (8 atoms, 96 k-points, 768-point k-mesh for the density of states): 41 s on 16 vCPUs (Intel Xeon).", "Together these used 70 vCPU-minutes."]}}